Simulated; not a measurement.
{"formula": "Ni2Si", "space_group": "Pnma", "property": "the elastic constants, and the bulk, shear and Young's moduli", "method": {"name": "small strains, starting from the crystal as relaxed in r²SCAN+D3", "program": "our DFT code", "run_in": "r²SCAN+D3", "as_run": ["Our DFT code strained the relaxed crystal, in r²SCAN+D3."], "in_general": "The cell is strained slightly along each independent direction, its atoms are relaxed, and the elastic constants are read from the stresses, in the ground state's own method and magnetic order. The moduli are Hill's means for a dense polycrystal at 0 K. They say how a perfect crystal gives at first, and nothing of when it yields or breaks. Our DFT code, VASP or ABINIT gives the forces and stresses, and our own scripts fit the constants to them. Outside our DFT code they also relax the atoms, and they correct VASP's stress for its cutoff."}, "notes": ["Our DFT code strained the relaxed crystal, in r²SCAN+D3."], "values": {"bulk_modulus_in_GPa": 226, "shear_modulus_in_GPa": 78, "Young's_modulus_in_GPa": 209}, "structure": {"cell": {"a": 4.891, "b": 3.684, "c": 6.976}, "sites": [["Ni", "4c", 0.0427, 0.25, 0.2072], ["Ni", "4c", 0.1713, 0.25, 0.5602], ["Si", "4c", 0.2079, 0.25, 0.8863]], "relaxed_in": "r²SCAN+D3", "starting_structure": "a measured one from the Crystallography Open Database"}, "notes_on_the_results": {"notes": ["Elastic constants in GPa (atoms relaxed under strains of about 2%, x along a and y in the plane of a and b): C₁₁ = 277, C₁₂ = 167, C₁₃ = 161, C₂₂ = 394, C₂₃ = 182, C₃₃ = 379, C₄₄ = 68.7, C₅₅ = 61.9, C₆₆ = 84.1.", "A polycrystal, by Hill's mean: bulk modulus 226 GPa, shear modulus 77.6 GPa, Young's modulus 209 GPa, Poisson's ratio 0.35."]}, "run_times": {"this_calculation": ["Our DFT code, r²SCAN+D3 relaxation in a fixed cell for the elastic constants, 6 runs (12 atoms, 2,520 k-points): from 3.6 min to 6.3 min (both of those: 5 steps) on 16 vCPUs, summing to 29 min."]}}